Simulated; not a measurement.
{"formula": "Mn5Sn", "space_group": "Cmmm", "property": "orbital make-up of the electronic states", "method": {"name": "r²SCAN, with Löwdin's projections of the states", "program": "our DFT code", "known_error": "In our tests on 61 crystals, our DFT code and VASP agreed within 0.05 eV on a centre and 1 point on a share nine times in ten, but another choice of orbitals often changes a share by 10 to 60% of itself, and typically moves a centre by 0.1 eV, or by 0.3 for an early metal's d and 0.7 for a metal's p."}, "notes": ["Our DFT code projects the states on free atoms' orbitals, made orthogonal by Löwdin's method, and our own script averages over energy, so counts and shares are approximate.", "A shell's centre is the mean energy of the middle 80% of its filled states, over all its element's atoms, and its marks are the means around their 10% and 90% points. Its count includes its share of the bonds, so a formally empty shell has one too.", "Energies are from the Fermi level, and states are counted down to −12 eV, or −17 for Sn 5s and Sn 5p. A shell may have gaps between its marks, so its centre is a mean and needn't be a level. Weight in a distant band can pull a mark far out, and the centre too.", "Densities of states are of both spins, and are converged to about 5%, except beside narrow peaks and in dips. Those at the Fermi level are averaged over about 0.1 eV, so beside a steep edge they take in its tail.", "The rest of the states lies in shells that aren't named, such as most elements' outer s, or in no orbital, as between the atoms. Most metals' empty p shells aren't projected on, so their neighbours' counts and shares take in part of that weight.", "These states are calculated without spin–orbit coupling, which would split Sn 5p.", "The remaining notes are on the crystal's structure and ground state.", "r²SCAN can give a metal moments that are too large, or that the real one lacks, and can choose the wrong order.", "r²SCAN's large moments on Mn made several metals' volumes over 5% too large in our tests."], "values": {"filled_shells": {"Mn 3d": {"electrons_per_atom": 5.6, "centre_eV": -3.46, "lower_mark_eV": -4.6, "upper_mark_eV": -1.4}, "Sn 5s": {"electrons_per_atom": 1.6, "centre_eV": -8.23, "lower_mark_eV": -10.0, "upper_mark_eV": -3.0}, "Sn 5p": {"electrons_per_atom": 3.7, "centre_eV": -3.55, "lower_mark_eV": -6.2, "upper_mark_eV": -0.9}}, "states_at_the_fermi_level_per_eV_per_atom": 0.48, "mean_states_per_eV_per_atom_in_ranges_from_the_fermi_level": {"−1.5 to 0 eV": 0.56, "−0.3 to 0 eV": 0.54, "0 to 0.3 eV": 0.59, "0 to 1.5 eV": 1.0}, "shares_at_the_fermi_level_percent": {"Mn 3d": 68, "Sn 5p": 7, "the rest": 25}, "states_at_the_fermi_level_per_eV_per_atom_of_its_element": {"Mn 3d": 0.39, "Sn 5s": 0.008, "Sn 5p": 0.19}}, "structure": {"cell": {"a": 4.06, "b": 11.736, "c": 4.064}, "sites": [["Mn", "2a", 0, 0, 0], ["Mn", "4i", 0, 0.3273, 0], ["Mn", "4j", 0, 0.1759, 0.5], ["Sn", "2c", 0.5, 0, 0.5]], "relaxed_in": "r²SCAN", "starting_structure": "a calculated one from the Alexandria database"}, "ground_state": {"method": "r²SCAN", "program": "our DFT code", "energy_above_hull_meV_per_atom": 0, "magnetic_order": "antiferromagnetic"}, "notes_on_the_results": {"notes": ["Within 1.5 eV of the Fermi level the density of states, per eV and atom and averaged over about 0.1 eV, is highest (1.36) at the upper end of that range. Within 1.5 eV of the Fermi level it is lowest (0.44) at −1.40 eV."]}, "run_times": {"this_property": ["Our DFT code, r²SCAN single point with density of states (12 atoms, 243 k-points, 1,536-point k-mesh for the density of states, spin-polarised): 39 s on 16 vCPUs (AMD EPYC)."]}}